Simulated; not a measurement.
{"formula": "Ca2MgPd4Si3", "space_group": "P-4m2", "property": "electric field gradients and quadrupole couplings", "method": {"name": "r²SCAN", "program": "our DFT code", "known_error": "In our tests on 74 crystals, 83 quadrupole couplings of various elements lay typically 10% from the measured ones, and within 25% four times in five, though small ones can be far off."}, "notes": ["The gradients are for atoms at rest. Vzz is the tensor's principal value of largest size. A coupling is the size of eQVzz/h, for the isotope's tabulated quadrupole moment Q (Stone, IAEA, INDC(NDS)-0833, 2021). A site's number counts its element's sites in the structure's order."], "caution": "Some of these results are doubtful; see the notes after them.", "values": {"sites": {"Ca": {"Vzz_1e21_V_per_m2": 1.11, "asymmetry": 0.03, "isotope": "43Ca", "quadrupole_coupling_size_MHz": 1.1, "highest_NQR_line_MHz": 0.235}, "Mg": {"Vzz_1e21_V_per_m2": 0.7, "asymmetry": 0.0, "Vzz_axis": "along c", "isotope": "25Mg", "quadrupole_coupling_size_MHz": 3.37, "highest_NQR_line_MHz": 1.01}, "Pd1": {"Vzz_1e21_V_per_m2": 4.14, "asymmetry": 0.0, "isotope": "105Pd", "quadrupole_coupling_size_MHz": 66.0, "highest_NQR_line_MHz": 19.8}, "Pd2": {"Vzz_1e21_V_per_m2": 4.33, "asymmetry": 0.0, "isotope": "105Pd", "quadrupole_coupling_size_MHz": 69.1, "highest_NQR_line_MHz": 20.7}, "Pd3": {"Vzz_1e21_V_per_m2": 11.2, "asymmetry": 0.34, "isotope": "105Pd", "quadrupole_coupling_size_MHz": 178, "highest_NQR_line_MHz": 52.3}, "Si1": {"Vzz_1e21_V_per_m2": -0.61, "asymmetry": 0.0}, "Si2": {"Vzz_1e21_V_per_m2": -0.89, "asymmetry": 0.44}}}, "structure": {"cell": {"a": 4.207, "c": 10.225}, "sites": [["Ca", "2g", 0, 0.5, 0.2571], ["Mg", "1a", 0, 0, 0], ["Pd", "1c", 0.5, 0.5, 0.5], ["Pd", "1d", 0, 0, 0.5], ["Pd", "2g", 0, 0.5, 0.8567], ["Si", "1b", 0.5, 0.5, 0], ["Si", "2g", 0, 0.5, 0.6236]], "relaxed_in": "r²SCAN", "starting_structure": "a calculated one from the Alexandria database"}, "ground_state": {"method": "r²SCAN", "program": "our DFT code", "energy_above_hull_meV_per_atom": 39, "magnetic_order": "none"}, "notes_on_the_results": {"notes": ["The gradient at Pd1, Pd2 and Pd3 is what is left of large parts that cancel. In our repeats of gradients over 0.3 × 10²¹ V/m² that passed our other checks, our DFT code's and VASP's sizes differed by over a quarter at 3 of 36 sites of Pd and 12 of 55 of Pt.", "At Ca, Pd1, Pd2, Pd3, Si1 and Si2, a coarser mesh of k-points may change the gradient by up to a quarter, or by 0.04 × 10²¹ V/m² where it is small."]}, "run_times": {"this_property": ["Our DFT code, r²SCAN single point with electric field gradients (10 atoms, 2,250 k-points): 26 s on 16 vCPUs (AMD EPYC).", "Our DFT code, r²SCAN single point with electric field gradients (10 atoms, 1,024 k-points): 42 s on 4 vCPUs (AMD EPYC).", "Together these used 9.7 vCPU-minutes."]}}